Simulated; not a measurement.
{"formula": "K3TiV2O8", "space_group": "C2/m", "property": "band gap", "method": {"name": "HSE06, without phonons or spin–orbit coupling", "program": "dft", "known_error": "In our tests on seven magnetic oxides of Ti or V, HSE06's gap was 0.9 to 2.2 eV wider than the measured one."}, "notes": ["Whether the gap is direct is judged in the zone of the magnetic cell, which is twice as large as the crystal's primitive cell and folds its bands.", "HSE06 can hold up moments and open a false gap in a compound that is really a metal, as many with one d electron or a mixed valence are.", "The remaining notes are on the crystal's structure and ground state.", "r²SCAN+U can choose the wrong magnetic order, or give one to a crystal that really has none.", "A U can give moments to a compound with one d electron that really has none, as it does the metal SrVO₃, and VO₂, whose ions really pair.", "With a U, an order of the d orbitals can distort a crystal far more than it really does."], "caution": "Some of these results are doubtful; see the notes after them.", "structure": {"cell": {"a": 9.877, "b": 5.648, "c": 7.403, "beta": 90.46}, "sites": [["K", "2a", 0, 0, 0], ["K", "4i", 0.3324, 0, 0.3162], ["Ti", "2c", 0, 0, 0.5], ["V", "4i", 0.3355, 0, 0.7464], ["O", "4i", 0.1724, 0, 0.6583], ["O", "4i", 0.332, 0, 0.9686], ["O", "8j", 0.0808, 0.2496, 0.3341]], "relaxed_in": "r²SCAN+U (U = 1.4 eV on Ti and 1 eV on V)", "starting_structure": "a calculated one from the Alexandria database"}, "values": {"band_gap_eV": 1.44, "gap_type": "indirect", "least_direct_gap_eV": 1.6, "sizes_of_the_largest_moments_within_atomic_spheres_μB": {"Ti": 0.64}}, "ground_state": {"method": "r²SCAN+U", "program": "dft", "energy_above_hull_meV_per_atom": 31, "band_gap_eV": 0.7, "magnetic_order": "antiferromagnetic"}, "notes_on_the_results": {"notes": ["Those differ slightly, which adds to the error of any difference between the runs, and can by itself fail a check.", "HSE06 was started in more than one way, since it can stay in whichever state of an open shell it begins with.", "The run that is given began from a filling of the orbitals that a search in PBEsol+U had found, with a U on the d or f orbitals in its semilocal first stage alone.", "It ends 3.8 meV per atom below the state that HSE06 reaches from r²SCAN+U's moments alone, on the same structure.", "The remaining notes are on the crystal's structure and ground state.", "The crystal's structure is within 0.1 Å of space group P-3m1.", "The crystal's relaxation began in space group P-3m1 with 14 atoms in the primitive cell, and didn't keep that symmetry."]}, "run_times": {"this_property": ["HSE06 single point with band energies (28 atoms, 18 k-points, bands at 8 k-points, spin-polarised): 2.1 min on 16 vCPUs (Intel Xeon).", "PBEsol+U single point (28 atoms, 8 k-points, spin-polarised): 14 s on 4 vCPUs (Intel Xeon).", "PBEsol+U single point (28 atoms, 8 k-points, spin-polarised): 25 s on 16 vCPUs (Intel Xeon).", "PBEsol+U search for the lowest filling of the orbitals (28 atoms, 8 k-points, spin-polarised, light settings): 4.6 min on 4 vCPUs (Intel Xeon).", "HSE06 single point with band energies (28 atoms, 18 k-points, bands at 8 k-points, spin-polarised): 9.9 min on 16 vCPUs (Intel Xeon).", "Together these used 3.7 vCPU-hours."]}}